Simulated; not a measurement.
{"formula": "Li2Pd3B", "space_group": "P4_332", "property": "relaxed structure and ground state", "method": {"name": "PBE+D3", "program": "dft", "in_general": "The crystal is relaxed with density functional theory in a plane-wave PAW code, using PBE+D3, with spin. That is PBE, a GGA functional, with the D3(BJ) correction for dispersion forces. DFT starts from a learned potential's guess (PET-MAD or PET-OMat) where that lies near the starting structure, and from the starting structure too where the guess goes far. A few collinear magnetic orders are tried wherever a moment survives, and the relaxation keeps the starting symmetry unless such an order lowers it. All this is at 0 K, for perfectly ordered crystals, without zero-point energy, spin–orbit coupling or a Hubbard U."}, "values": {"volume_Å3_per_atom": 12.63, "density_g_per_cm3": 7.54, "formation_energy_eV_per_atom": -0.472, "band_gap_eV": 0.0, "magnetic_order": "none"}, "structure": {"cell": {"a": 6.717}, "sites": [["Li", "8c", 0.4448, 0.4448, 0.4448], ["Pd", "12d", 0.125, 0.6943, 0.5557], ["B", "4a", 0.125, 0.125, 0.125]], "relaxed_in": "PBE+D3", "starting_structure": "a measured one from the Crystallography Open Database", "before_relaxation": {"space_group": "P4_332", "cell": {"a": 6.753}, "sites": [["Li", "8c", 0.4428, 0.4428, 0.4428], ["Pd", "12d", 0.125, 0.6958, 0.5542], ["B", "4a", 0.125, 0.125, 0.125]]}}, "measured": ["Measured at an unlisted temperature: a = 6.753 Å (Eibenstein and Jung, Journal of Solid State Chemistry, 1997; COD 1511224). The relaxed volume is 1.6% smaller. In the measured cell, the relaxed fractional coordinates put every atom within 0.03 Å of its measured place."], "notes_on_the_results": {"notes": ["Relaxed Li₂Pd₃B: space group P4_332, 24 atoms in the primitive cell, 12.63 Å³ per atom, 7.54 g/cm³", "Neighbours: Li has 3 Li at 2.55 Å and 9 Pd (3 at 2.71, 3 at 2.81 and 3 at 2.82 Å). Pd has 2 B at 2.12 Å (151° apart), 6 Li (2 at 2.71, 2 at 2.81 and 2 at 2.82 Å) and 6 Pd (4 at 2.76 and 2 at 2.97 Å). B has 6 Pd at 2.12 Å.", "Formation energy: −0.472 eV per atom, from bcc Li (space group Im-3m), fcc Pd (space group Fm-3m) and α-rhombohedral B (space group R-3m).", "Magnetism: no moments. No lower state came from starting with parallel spins.", "Band gap (PBE+D3): none, so it is a metal. The density of states at the Fermi level, averaged over about 0.1 eV, is 0.38 per eV per atom."]}, "run_times": {"this_calculation": ["PBE+D3 single point, 5 runs (24 atoms): from 7 s (108 k-points, light settings) to 22 s (500 k-points) on 4 vCPUs (AMD EPYC), summing to 69 s.", "PBE+D3 relaxation (24 atoms, 128 k-points, 5 steps): 21 s on 16 vCPUs (Intel Xeon).", "PBE+D3 single point with band energies (24 atoms, 256 k-points, bands at 48 k-points): 13 s on 16 vCPUs (AMD EPYC).", "s-dftd3, D3 dispersion energies at several volumes (24 atoms): 1 s on 4 vCPUs (AMD EPYC).", "Together these used 14 vCPU-minutes."]}}